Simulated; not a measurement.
{"formula": "Yb2FeSbO7", "space_group": "Imma", "property": "relaxed structure and formation energy", "method": {"name": "r²SCAN+U (U = 2.5 eV on Fe)", "program": "our DFT code", "known_error": "On oxides and halides with a U in our tests, it missed measured formation enthalpies by 0.03 eV per atom and volumes by 1% on average."}, "notes": ["A learned potential took the relaxation's first steps, and DFT finished it. No distortion of lower symmetry was looked for, except any that an order of spins or orbitals brings, so the crystal may be unstable against one.", "The values with spin–orbit coupling rest on a further run, with no atom moved and the spins started along c. All the others leave it out. In our tests on six compounds, our DFT code and VASP differed by 0.01 eV per atom on average in the coupling's effect on the formation energy.", "The hull is built from a list of measured and predicted phases of these elements, in the same method. Most of those were relaxed by a learned potential and then loosely by DFT, which in a few left the potential's cell as it was.", "The energies of the metals with a U, and of O₂, F₂ and Cl₂, each have a shift that is fitted to measured formation enthalpies.", "A label such as Yb1 counts that element's sites, in the structure's order.", "The formation energy is relative to fcc Yb, Fe's fitted energy, rhombohedral Sb and O₂'s fitted energy.", "Our list of phases has no other structure of this formula, so none was compared.", "r²SCAN binds trivalent Yb too weakly, by about 0.6 eV for each Yb atom beyond its usual error, and divalent YbCl₂ by 0.4, in our tests against measurement. It also puts Yb's filled 4f levels too high, which narrows the gap of a compound of divalent Yb or closes it.", "Its two gaps alone don't show whether spin–orbit coupling has inverted the bands.", "Beside the open 4f shell of trivalent Ce, Eu or Yb, the gap in r²SCAN+U usually opens at the 4f levels, and was 4 to 8 times too narrow in our tests on five oxides.", "r²SCAN+U can choose the wrong magnetic order, or give one to a crystal that really has none."], "caution": "Some of these results are doubtful; see the notes after them.", "values": {"formation_energy_eV_per_atom": -2.601, "energy_above_hull_meV_per_atom": 1, "band_gap_eV": 0.09, "gap_is_direct": false, "least_direct_gap_eV": 0.18, "density_g_per_cm3": 8.06, "volume_Å3_per_atom": 11.91, "magnetic_order": "ferrimagnetic", "kind_of_order_is_decided_in_this_method": false, "net_moment_μB_per_formula_unit": 2.0, "formation_energy_with_spin_orbit_eV_per_atom": -2.616, "band_gap_with_spin_orbit_eV": 0.14, "dimensions_of_bonding": 3, "is_polar": false, "nearest_neighbours_Å": {"Sb–O": 1.96, "Fe–O": 2.0, "Yb–O": 2.17}, "neighbours": {"Yb1": "8 O (2 at 2.23, 2 at 2.44 and 4 at 2.47 Å) [distorted YbO₈ cube]", "Yb2": "8 O (2 at 2.17, 4 at 2.44 and 2 at 2.48 Å, the nearest two 180° apart)", "Fe": "6 O (2 at 2.00 and 4 at 2.03 Å) [FeO₆ octahedron, angles 79 to 101°]", "Sb": "6 O (4 at 1.96 and 2 at 1.99 Å) [SbO₆ octahedron, angles 82 to 98°]", "O1": "4 Yb (2 at 2.17 and 2 at 2.23 Å)", "O2": "2 Sb at 1.99 Å (132° apart) and 2 Yb at 2.48 Å", "O3": "2 Fe at 2.00 Å (126° apart) and 2 Yb at 2.44 Å", "O4": "1 Sb at 1.96 Å, 1 Fe at 2.03 Å (Sb–O–Fe 128°) and 2 Yb at 2.44 and 2.47 Å"}, "shortest_distances_of_other_pairs_Å": {"Yb–Yb": 3.56, "Yb–Sb": 3.56, "Fe–Fe": 3.56, "Yb–Fe": 3.59, "Fe–Sb": 3.59, "Sb–Sb": 3.63}, "lowest_mixture_of_other_formulas": [{"formula": "Yb3SbO7", "space_group": "Cmcm", "share_of_atoms": 0.5, "formation_energy_eV_per_atom": -3.046, "structure_is_by_analogy": true}, {"formula": "YbSbO4", "space_group": "P2_1/c", "share_of_atoms": 0.273, "formation_energy_eV_per_atom": -2.538, "structure_is_by_analogy": true}, {"formula": "Fe2O3", "space_group": "R-3c", "share_of_atoms": 0.227, "formation_energy_eV_per_atom": -1.703, "structure_is_from": "the Materials Project"}], "energy_above_that_mixture_meV_per_atom": 1}, "structure": {"cell": {"a": 7.118, "b": 7.264, "c": 10.134}, "sites": [["Yb", "4a", 0, 0, 0], ["Yb", "4c", 0.25, 0.25, 0.25], ["Fe", "4d", 0.25, 0.25, 0.75], ["Sb", "4b", 0, 0, 0.5], ["O", "4e", 0, 0.25, 0.1271], ["O", "4e", 0, 0.25, 0.4203], ["O", "4e", 0, 0.25, 0.8396], ["O", "16j", 0.2058, 0.0347, 0.626]], "relaxed_in": "r²SCAN+U (U = 2.5 eV on Fe)", "before_relaxation": {"source": "a calculated one from the Alexandria database", "space_group": "Imma", "cell": {"a": 7.243, "b": 7.296, "c": 10.196}, "sites": [["Yb", "4a", 0, 0, 0], ["Yb", "4c", 0.25, 0.25, 0.25], ["Fe", "4d", 0.25, 0.25, 0.75], ["Sb", "4b", 0, 0, 0.5], ["O", "4e", 0, 0.25, 0.125], ["O", "4e", 0, 0.25, 0.4164], ["O", "4e", 0, 0.25, 0.8291], ["O", "16j", 0.206, 0.0464, 0.6262]]}}, "notes_on_the_results": {"notes": ["Through its 8 O, Yb1 shares edges with 6 Yb, 4 Fe and 2 Sb. Through its 8 O, Yb2 shares edges with 6 Yb, 2 Fe and 4 Sb. Through its 6 O, Fe shares edges with 6 Yb, and corners with 2 Fe (Fe–O–Fe 126°) and 4 Sb. Through its 6 O, Sb shares edges with 6 Yb, and corners with 4 Fe and 2 Sb (Sb–O–Sb 132°).", "The relaxed crystal is itself among the listed phases, one built by analogy with a form of Er₂FeSbO₇.", "The magnetic order is undecided, since the lowest states are too close to rank with confidence.", "Occupations of the d shells' natural orbitals, out of 1 for each spin, with U = 2.5 eV on Fe: Fe, majority 1.00 × 3, 0.99, 0.98 and minority 0.29, 0.23, 0.09 × 2, 0.06.", "The electrons with a U may settle in several states, and this is the lowest that a search found in this cell.", "The band gap is indirect, from the zone-boundary point k = (0.5, 0.5, 0) to Γ. Both edges of the gap belong to the minority spin. The least direct gap within one spin lies at a point near k = (0.48, 0.41, 0.44). Here k is in the reciprocal axes of the conventional cell."]}, "run_times": {"relaxation_and_ground_state": ["The learned potential PET-OMat, first guess at the structure, which DFT may not use (22 atoms): 8 s on 4 vCPUs (AMD EPYC).", "Our DFT code, r²SCAN+U single point, 12 runs (22 atoms): from 2.1 min (24 k-points, spin-polarised, light settings) to 13 min (48 k-points, spin-polarised) on 4 vCPUs (Intel Xeon), summing to 52 min.", "Our DFT code, r²SCAN+U single point, 33 runs (spin-polarised): from 59 s (22 atoms, 72 k-points, light settings) to 17 min (22 atoms, 384 k-points) on 16 vCPUs, summing to 2.1 h.", "Our DFT code, r²SCAN+U single point (44 atoms, 192 k-points, spin-polarised): 51 min on 32 vCPUs (Intel Xeon).", "Our DFT code, r²SCAN+U search for the lowest filling of the orbitals, 3 runs (22 atoms, 2×2×2 k-mesh, spin-polarised, light settings): 99 s to 4.7 min each on 4 vCPUs (Intel Xeon), summing to 10 min.", "Our DFT code, r²SCAN+U relaxation, 7 runs (spin-polarised): from 8.0 min (22 atoms, 144 k-points, 7 steps) to 61 min (44 atoms, 192 k-points, 6 steps) on 16 vCPUs (Intel Xeon), summing to 3.1 h.", "Our DFT code, r²SCAN+U single point with band energies, 4 runs (22 atoms, spin-polarised): from 3.0 min (5×5×5 k-mesh, bands at 19 k-points) to 11 min (384 k-points, bands at 240 k-points) on 16 vCPUs (Intel Xeon), summing to 32 min.", "Our DFT code, r²SCAN+U+SOC single point with band energies, 2 runs (22 atoms, 5×5×5 k-mesh): 15 min (bands at 19 k-points) and 37 min (with a search for the band edges over many further k-points) on 16 vCPUs (Intel Xeon).", "Together these used 136 vCPU-hours."]}}